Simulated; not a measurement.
{"property": "capture of carriers at a defect's level", "host": "α-Al₂O₃", "formula": "Al2O3", "space_group": "R-3c", "defect": "Ge on a site of Al next to N on a site of O", "symbol": "Ge_Al–N_O", "level": "(-1/-2)", "method": "Every value is calculated by DFT, and not measured, in our plane-wave PAW DFT code. Each is under its method's name: the screened hybrid HSE06; DD-r²SCAN, which is r²SCAN with a share of 1/ε∞ = 0.322 of unscreened exact exchange; the middle-range hybrid HISS; or plain r²SCAN, whose gap is too narrow. The cell has 190 sites, on r²SCAN's lattice, with one mean-value k-point and smooth cutoffs centred on 510 eV (HSE06 and HISS) and 540 eV (DD-r²SCAN and r²SCAN). Each charge's start came from a search of many sites, shapes and spins in r²SCAN and HSE06, on an earlier build. HSE06 relaxed those starts. To find two states that a downhill path joins, one charge's structure is then given the other charge and relaxed. Each method relaxed both states at those spins, and followed each along the line through the minima, with closed shells kept unpolarised. Lower electronic states were searched for at both minima's structures, and not at the other points. The points take a looser SCF tolerance than the default, which moved a test's energy by under 0.2 meV. Where the carrier leaves its orbital on the defect, the difference of the two curves is extended as a straight line. Levels have Kumagai and Oba's correction (Phys. Rev. B 89, 195205), and count from that method's own band edges. The ions beyond the cell are added, as a second vibration that a point charge displaces, to the relaxation energies, Huang–Rhys factors, light, barriers and cross-sections. Cross-sections follow Alkauskas, Yan and Van de Walle (Phys. Rev. B 90, 075202), on each method's anharmonic curves. All take HSE06's electron–phonon coupling with the bands within 26 meV of the edge, uncorrected for the cell's charge, and a point charge's Sommerfeld factor at HSE06's harmonic mean mass. That analysis is by our own code. There is no spin–orbit coupling, dispersion term, vibrational entropy or narrowing of the gap by vibrations.", "lab_check": {"result": "This kind missed most of the marks that were set before it was compared with measurements. Only its levels passed. The figures are HSE06's, mostly for Si, Ge and GaN, and no gate oxide or silicon nitride was checked.", "levels": "Passed in HSE06 and DD-r²SCAN, and missed in the other two. 55 of 57 were found, and missed by 0.13 eV on average (10% of the gap), and by up to 0.67. DD-r²SCAN's missed by 0.13, HISS's by 0.18 and r²SCAN's by 0.28. Differences within a host missed by 0.14 eV, which is 90% of their mean size, though those over 0.2 eV had the right sign in 93% of pairs. The only three in oxides (Ga₂O₃ and ZnO) were all about 0.4 eV too shallow (34 to 71% of their depth). HSE06's gaps of GaN and AlN are 8% too narrow, and the other hybrids' 5 to 16% too wide. Oxides' gaps may be further off.", "relaxation_energies": "Missed. 20 were too large by 0.17 eV on average (53% of the measured mean), as an offset and not a factor, and the other hybrids' were larger still. In GaN about 0.07 eV of that comes from how the measured ones are defined. Changes within a host were good to 28%, and those over 0.1 eV had the right sign in 96% of pairs. Ten phonon energies were 37% too low, largely as they leave out the ions beyond the cell.", "light": "Missed. All 16 energies were too low, by 0.45 eV on average (17%; DD-r²SCAN's missed by 12% and HISS's by 11%) and by up to 1.3 in ZnO, though changes over 0.2 eV within a host all had the right sign. Ten widths in GaN were within 11% on average, but their order was unreliable.", "cross_sections": "Missed badly. 30 of 44 got a value. The 16 that release under three times their relaxation energy were off by a median factor of 10, and by up to 10⁵. The other 14 were off by a median factor of about 6,000, and by up to 10¹⁰ or more, nearly all too low, as were all 7 at attractive centres.", "barriers": "Missed. The cross-sections' own had a value for only 11, which missed by 0.02 eV on average, or as much as their size. Of the 16 classical barriers on the curves, 8 were under 0.1 eV, and the rest were 0.12 to 2.3 eV. So a high barrier or a small cross-section here doesn't show that the real capture is slow."}, "known_error": "A random sample, of 69 levels of 25 defects, was repeated in HSE06 in a cell about twice as large, at one k-point. In gaps over 2 eV the levels moved by 0.3% of the gap on average, the relaxation energies by 1.5% of their mean and the barriers by 5% of theirs. In narrower gaps those were 1.3%, 7% and 27%, the last mostly in a few cases. Cross-sections typically moved under twofold, but at worst by over 10⁵ (in Ge). By the later, fuller set of those repeats, about one in nine distances between the minima, and one in seven Huang–Rhys factors, moved by 10% or more. Searching 26 crossings in all coordinates changed their barriers by about 20% of their mean, and lowered 5 by over 0.1 eV. In a small cell, VASP's HSE06 repeated 172 sums of the two relaxation energies to 0.3% of their mean in the wider gaps, and to 0.5% in the narrower. In one more it ended in another electronic state, and was 55% higher. A barrier that rests on an extended curve is rough. Searching 61 defects again, with three times the random moves, found a lower state at 7 of their 183 stable charges (4%).", "definitions": "Q is the mass-weighted distance along the straight line from the higher charge's minimum (x = 0) to the lower's (x = 1). A charge's relaxation energy is its energy at the other's structure above its own minimum. Its phonon energy is from the cell's curvature along Q about that minimum, and its Huang–Rhys factor counts the phonons in its relaxation. A barrier on the curves is the least classical energy at which the two states meet, with the carrier at its band's edge. Tunnelling or a crossing off the line can make a real activation energy far lower, and a repulsive centre's field adds to it. Marcus's is (released − λ)²/4λ, for the mean relaxation energy λ, where the two are within twofold. A capture is inverted if it releases more than the final charge's relaxation energy. Light's energies are vertical ones, between the level and that band's edge. They're given where they lie in the gap and both charges keep the carrier on the defect, and don't show that it glows. A width is at half height, for a Gaussian. It takes one vibration along the line for all those in the cell, and so is narrower than they would give wherever soft and stiff ones both take part. A cross-section is for direct capture by many phonons alone, into one final structure, and is the coefficient over √(3kT/m), with the density-of-states mass. It leaves out capture through excited or hydrogen-like states, other vibrations, Auger capture and light, so a real one can be far larger. The carrier is taken to be in its band, though many oxides trap holes by themselves. A host's atom between the sites, with an empty site beside it, has sometimes just swung aside by about 1 Å, with its bonds whole. A small v is a vacancy.", "notes_with_values_in_HSE06_unless_they_name_another_method": ["Some of these results are doubtful; see the notes after them."], "band_gap_eV": {"HSE06": 8.11, "DD-r²SCAN": 10.15, "HISS": 9.45, "r²SCAN": 7.15}, "level_above_valence_band_eV": {"HSE06": 6.35, "DD-r²SCAN": 7.54, "HISS": 7.04, "r²SCAN": 5.62}, "distance_between_the_minima_u½Å": {"HSE06": 1.78, "DD-r²SCAN": 1.89, "HISS": 1.87, "r²SCAN": 1.74}, "longest_move_of_an_atom_Å": {"HSE06": 0.22, "DD-r²SCAN": 0.26, "HISS": 0.25, "r²SCAN": 0.22}, "part_of_each_relaxation_energy_from_ions_beyond_the_cell_eV": 0.39, "states": [{"charge": -1, "net_spin_μB": 1, "structure_in_HSE06": "One Ge lies on a 6-fold site of Al, with 1 N at 1.78 Å and 5 O at 1.98 to 2.39 Å. One N lies on a 4-fold site of O, with 1 Ge at 1.78 Å and 3 Al at 1.84 to 1.93 Å. Those two atoms are 1.78 Å apart.", "relaxation_energy_eV": {"HSE06": 1.55, "DD-r²SCAN": 1.68, "HISS": 1.69, "r²SCAN": 1.5}, "phonon_energy_meV": {"HSE06": 56, "DD-r²SCAN": 57, "HISS": 57, "r²SCAN": 56}, "Huang_Rhys_factor": {"HSE06": 24.0, "DD-r²SCAN": 26.0, "HISS": 26.0, "r²SCAN": 23.0}}, {"charge": -2, "net_spin_μB": 0, "structure_in_HSE06": "One Ge lies on a 6-fold site of Al, with 1 N at 1.83 Å, 5 O at 2.14 to 2.54 Å and 1 Al at 2.76 Å. One N lies on a 4-fold site of O, with 3 Al at 1.82 to 1.90 Å and 1 Ge at 1.83 Å. Those two atoms are 1.83 Å apart.", "relaxation_energy_eV": {"HSE06": 1.61, "DD-r²SCAN": 1.79, "HISS": 1.81, "r²SCAN": 1.54}, "phonon_energy_meV": {"HSE06": 57, "DD-r²SCAN": 57, "HISS": 58, "r²SCAN": 57}, "Huang_Rhys_factor": {"HSE06": 25.0, "DD-r²SCAN": 28.0, "HISS": 28.0, "r²SCAN": 24.0}}], "electron_capture": {"reaction": "Ge_Al–N_O(-1) + e⁻ → Ge_Al–N_O(-2)", "centre": "repulsive", "energy_released_eV": {"HSE06": 1.76, "DD-r²SCAN": 2.61, "HISS": 2.41, "r²SCAN": 1.53}, "barrier_on_the_curves_eV": {"HSE06": 0.0, "HISS": 0.05, "r²SCAN": 0.0}, "Marcus's_barrier_eV": {"HSE06": 0.01, "DD-r²SCAN": 0.11, "HISS": 0.06, "r²SCAN": 0.0}, "emitted_light_eV": {"HSE06": 0.15, "DD-r²SCAN": 0.82, "HISS": 0.6}, "absorbed_light_that_frees_the_carrier_eV": {"HSE06": 3.31, "DD-r²SCAN": 4.29, "HISS": 4.1, "r²SCAN": 3.03}, "direct_multiphonon_cross_section_at_300_K_cm²": {"HSE06": 4.2e-16, "DD-r²SCAN": 6.1e-17, "HISS": 1.6e-16, "r²SCAN": 4.4e-16}, "its_range_among_the_hybrids_in_decades": 0.8, "in_HSE06": {"coupling_eV_per_u½Å": 0.12, "coupling_taken_at": "Ge_Al–N_O(-2)", "Sommerfeld_factor_at_300_K": 0.011, "coefficient_at_300_K_cm³_per_s": 7.9e-09, "cross_section_cm²": {"150 K": 1.2e-16, "450 K": 7e-16}, "its_activation_energy_near_300_K_eV": 0.04}}, "hole_capture": {"reaction": "Ge_Al–N_O(-2) + h⁺ → Ge_Al–N_O(-1)", "centre": "attractive", "energy_released_eV": {"HSE06": 6.35, "DD-r²SCAN": 7.54, "HISS": 7.04, "r²SCAN": 5.62}, "barrier_on_the_curves_eV": {"HSE06": "over 2.5", "DD-r²SCAN": "over 2.5", "HISS": "over 2.5", "r²SCAN": "over 2.5"}, "Marcus's_barrier_eV": {"HSE06": "over 2.5", "DD-r²SCAN": "over 2.5", "HISS": "over 2.5", "r²SCAN": "over 2.5"}, "emitted_light_eV": {"HSE06": 4.8, "DD-r²SCAN": 5.86, "HISS": 5.35, "r²SCAN": 4.12}, "its_width_at_0_K_eV": {"HSE06": 0.75, "DD-r²SCAN": 0.77, "HISS": 0.77, "r²SCAN": 0.74}, "absorbed_light_that_frees_the_carrier_eV": {"HSE06": 7.96, "DD-r²SCAN": 9.33, "HISS": 8.84}, "doubts_on_the_cross_section": "In HSE06 the capture releases over three times its relaxation energy, where one vibration gives far too little, and other routes usually take over. An attractive centre often captures much faster through its hydrogen-like states.", "direct_multiphonon_cross_section_at_300_K_cm²": {"HSE06": "under 1e-24", "DD-r²SCAN": "under 1e-24", "HISS": "under 1e-24", "r²SCAN": "under 1e-24"}, "in_HSE06": {"coupling_eV_per_u½Å": 0.013, "coupling_taken_at": "Ge_Al–N_O(-1)", "Sommerfeld_factor_at_300_K": 31.0}}, "agreement_between_methods": {"the_level_lies": {"in the gap's upper half": "HSE06, DD-r²SCAN, HISS and r²SCAN"}, "the_lower_barrier_on_the_curves_is": {"the electron's": "HSE06, DD-r²SCAN, HISS and r²SCAN"}, "the_electron's_capture_is": {"inverted": "HSE06, DD-r²SCAN and HISS", "not inverted": "r²SCAN"}, "the_hole's_capture_is": {"inverted": "HSE06, DD-r²SCAN, HISS and r²SCAN"}, "range_of_λ_among_the_hybrids_as_percent_of_its_mean": 10}, "atoms_in_HSE06": {"orbital_that_takes_the_carrier": "By Löwdin's projections at x = 0.5 and one k-point, which can make like atoms differ, it has 47% on Ge1 (mostly s), 10% on N1 (mostly p), 10% on O1 (mostly p), 9% on O2 (mostly p) and 6% on O5 (mostly p), and 1% on the half of the atoms that is furthest from the defect.", "bonds_and_near_distances_that_change_most_Å_from_-1_to_-2": ["O1–Ge1 1.979 → 2.157", "O2–Ge1 1.981 → 2.140", "O3–Ge1 2.203 → 2.308", "O4–Ge1 2.209 → 2.312", "O6–Al4 2.023 → 2.108", "O2–Al5 1.885 → 1.803"], "columns": "atom | place at x = 0, in Å from the defect's middle | move to x = 1, in Å | moments at x = 0 and 1, in μB | Bader charges likewise", "nearest_atoms": ["Ge1 | -0.83 0.06 -0.33 | -0.01 -0.01 0.07 | 0.39 0.00 | 1.83 1.30", "N1 | 0.83 -0.06 0.33 | 0.06 0.00 -0.01 | 0.09 0.00 | -2.12 -2.20", "Al1 | 1.48 1.46 1.14 | 0.00 0.00 -0.01 | 0.01 0.00 | 2.57 2.57", "Al2 | 1.47 -1.28 1.63 | 0.01 0.01 -0.01 | 0.01 0.00 | 2.58 2.57", "Al3 | 1.46 -1.30 -1.02 | -0.01 0.01 -0.01 | 0.00 0.00 | 2.58 2.58", "O1 | -1.91 -1.45 0.36 | -0.09 -0.20 0.01 | 0.10 0.00 | -1.62 -1.68", "O2 | -1.69 1.70 0.37 | -0.05 0.18 0.02 | 0.10 0.00 | -1.62 -1.68", "O3 | -0.14 -1.25 -1.96 | 0.03 -0.02 -0.04 | 0.05 0.00 | -1.66 -1.68", "O4 | -0.19 1.42 -1.95 | 0.00 0.03 -0.03 | 0.06 0.00 | -1.66 -1.68", "O5 | -2.50 0.02 -2.03 | -0.05 -0.03 -0.10 | 0.09 0.00 | -1.68 -1.71", "Al4 | -3.29 -1.29 -1.05 | 0.06 0.02 0.00 | 0.01 0.00 | 2.59 2.59", "Al5 | -0.92 2.85 1.65 | -0.01 0.04 0.01 | 0.01 0.00 | 2.59 2.58", "O6 | -4.06 -2.58 0.30 | -0.07 -0.04 0.00 | 0.00 0.00 | -1.72 -1.72"]}, "curves_in_HSE06": {"columns": "x | Q in u½Å | the cell's energy in eV above its own minimum, of Ge_Al–N_O(-1) | of Ge_Al–N_O(-2). Brackets mark a point that the curve leaves out, as one charge's electrons are changing their state there or before it, and a dash one that wasn't obtained.", "points": ["-1.45 | -2.59 | 2.499 | –", "-1.06 | -1.88 | 1.393 | (3.995)", "-0.70 | -1.24 | 0.604 | (3.070)", "-0.34 | -0.61 | 0.145 | 2.106", "0.00 | 0.00 | 0.000 | 1.219", "0.25 | 0.45 | 0.075 | 0.693", "0.50 | 0.89 | 0.297 | 0.309", "0.75 | 1.34 | 0.658 | 0.077", "1.00 | 1.78 | 1.153 | 0.000", "1.34 | 2.39 | 2.018 | 0.138", "1.71 | 3.04 | 3.202 | 0.595", "2.09 | 3.73 | 4.672 | 1.391", "2.50 | 4.47 | 6.491 | 2.588"]}, "host_crystal": {"primitive_cell_Å": ["-4.7596 0.0000 0.0000", "2.3798 -4.1219 0.0000", "-2.3798 1.3740 4.3321"], "supercell_matrix": [[-2, -3, -1], [0, 2, -1], [3, 0, -1]], "nearest_image_Å": 12.7, "means_over_directions_in_r²SCAN": {"optical_permittivity": 3.1, "static_permittivity": 10.1, "mean_longitudinal_optical_phonon_meV": 108}, "masses_of_one_band_and_valley_in_HSE06": {"electron": {"density_of_states": 0.38, "harmonic_mean": 0.38}, "hole": {"density_of_states": 2.1, "harmonic_mean": 0.9}}}, "notes_on_the_results": {"notes_with_values_in_HSE06_unless_they_name_another_method": ["Ge_Al–N_O(-1) is never the lowest charge (a negative U), by at least 0.15 eV: 0 and -2 are equal at 6.42 eV from the valence band's edge.", "This Ge_Al–N_O(-2) lies 0.09 eV above the lowest that was found at that charge, and so is metastable. The level between the two charges' lowest states is at 6.26 eV from the valence band's edge.", "In the search for starts this pair at -2 lay above its separated parts at every Fermi level, so there it isn't bound, and would last only while they can't move."]}, "run_times": ["HSE06 relaxation and search for lower electronic states in our DFT code, 4 runs (190 atoms): 18 to 24 s each on one H100.", "HSE06 in our DFT code: both charges' relaxations, the points of both curves, and the searches for lower electronic states (190 atoms): 145 s on one H100.", "HSE06 relaxation of the perfect supercell, and band edges in the primitive cell, in our DFT code (190 atoms): 22 s on one H200.", "HSE06 electron–phonon couplings with the band edges in our DFT code (190 atoms): 106 s on one H100.", "DD-r²SCAN in our DFT code: both charges' relaxations, the points of both curves, and the searches for lower electronic states (190 atoms): 183 s on one H100.", "DD-r²SCAN relaxation of the perfect supercell, and band edges in the primitive cell, in our DFT code (190 atoms): 14 s on one H200.", "HISS in our DFT code: both charges' relaxations, the points of both curves, and the searches for lower electronic states (190 atoms): 230 s on one H100.", "HISS relaxation of the perfect supercell, and band edges in the primitive cell, in our DFT code (190 atoms): 28 s on one H200.", "r²SCAN in our DFT code: both charges' relaxations, the points of both curves, and the searches for lower electronic states (190 atoms): 602 s on 32 vCPUs (AMD EPYC 9755).", "r²SCAN relaxation of the perfect supercell, and band edges in the primitive cell, in our DFT code (190 atoms): 12 s on 32 vCPUs (AMD EPYC)."]}